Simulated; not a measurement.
{"reaction": "AuMe3(OH2) → AuMe3 + H2O", "what": "Loss of OH2 from aquatrimethylgold as a neutral molecule, in the gas", "ligands": {"Me": "methyl", "OH2": "aqua"}, "about": "Each species is calculated as one uncharged molecule in vacuum, in its lowest form found, whatever its form in a real solid, liquid or vapour. Molecules are chosen to fill series, and some have never been made.", "series": ["Loss of OH2 from MMe3(OH2) as a neutral molecule, in the gas", "Loss of L from AuMe3L as a neutral molecule, in the gas"], "method": {"program": "The DFT code, in Gaussian basis sets, with all electrons and scalar relativity (X2C).", "structures": "Shapes, conformers and spins were searched with the learned potential OrbMol-v2. The lowest few of each spin were then relaxed in PBE0-D3(BJ), which also gave the harmonic vibrations. That used x2c-TZVPPall on C and H, and the energies' basis on other atoms.", "energies": "Single points on those structures, each with a search for lower electronic states, in x2c-TZVPPall (quadruple zeta from K on) with added diffuse functions, and with no counterpoise correction. Open shells are unrestricted, and so is a singlet where that lowers it. Each species has the spin that is lowest in ωB97M-V, which is the main method. ωB97M(2) is a double hybrid. Its second-order term can fail badly for a partly filled d shell, above all in the first row.", "CCSD(T)": "On restricted Hartree–Fock orbitals, in x2c-TZVPPall, plus MP2's change on going to x2c-QZVPPall with added diffuse functions. Hf to Hg instead have cc-pwCVTZ-PP and cc-pwCVQZ-PP, with core potentials. The valence is correlated, with any shells just under it, and the rest is frozen. It isn't extrapolated to a complete basis.", "thermal_terms": "An ideal gas at 1 bar, of rigid rotors with PBE0-D3(BJ)'s unscaled harmonic vibrations. The entropy of modes under about 100 cm⁻¹ is damped by Grimme's formula. Only one conformer counts, so entropies and free energies of floppy molecules are rough. All the methods share these terms, and the spin–orbit shift.", "charges_and_bond_orders": "Intrinsic charges and spin populations come from the DFT code's own form of intrinsic atomic orbitals, and bond orders are Wiberg–Mayer indices in similar orbitals.", "spin_orbit_coupling": "Its shift is that of self-consistent two-component PBE0, in a triple-zeta basis with spin–orbit core potentials on heavy atoms. A light degenerate radical has its first-order lowering instead, and a free F, Cl or Br atom has its hydride's shift plus that lowering (an atom's from the DFT code's built-in PBE atom)."}, "check_against_measurements": "On 25 measured binding enthalpies of neutral ligands (mostly CO on transition metals, and amines and ethers on group 13), ωB97M-V is off by a mean of 13 kJ/mol (12%), and misses the marks that were set beforehand. Its changes between like molecules are 52% off, and 23 of the 27 clear ones have the right sign. The other methods' mean errors are PBE0-D3(BJ) 14% (a miss), r²SCAN-D4 17% (a miss), ωB97M(2) 27% (a miss), CCSD(T) 9.9% on 18. CCSD(T)'s leaves out 2 cases with a free Cu atom or opposed spins, withheld by a rule made after this check showed that such values can be far off.", "check_of_the_search": "Of 139 random reactions that were searched again, with 2.5 times the effort and other random starts, 0 of 263 species and 2 of 32 saddles came out over 4 kJ/mol lower. The largest fall in a barrier was 41 kJ/mol (13%). The reaction enthalpies moved by a mean of 0.1 kJ/mol (0.04%). That leaves out 1 whose repeat hadn't ended.", "products_less_reactants": {"enthalpy_at_298_K_kJ_per_mol": {"ωB97M-V": 65.1, "PBE0-D3(BJ)": 60.2, "r²SCAN-D4": 66.2, "ωB97M(2)": 67.0, "CCSD(T)": 59.8}, "agreement": "The 5 values agree on its sign. They span 7 kJ/mol, or 11% of ωB97M-V's.", "its_parts_kJ_per_mol": {"ωB97M-V electronic energy": 75.1, "spin–orbit shift": -1.4, "PBE0-D3(BJ) zero-point energy": -11.9, "heating to 298 K": 3.4}, "PBE0-D3(BJ)_entropy_at_298_K_J_per_mol_K": 138, "ωB97M-V_Gibbs_energy_at_1_bar_kJ_per_mol": {"298 K": 24, "500 K": -4, "700 K": -30}, "D3(BJ)_dispersion's_part_of_PBE0's_value_kJ_per_mol": 6.8}, "the_broken_bond_in_PBE0-D3(BJ)": {"ligand": "OH2", "distances_Å": {"Au–O": 2.24}, "bond_order": 0.15, "relaxed_force_constant_N_per_m": 81, "ligand's_intrinsic_charge_e": 0.11, "ligand's_Bader_charge_e": 0.1, "electronic_energy_to_part_the_unrelaxed_fragments_kJ_per_mol": 74, "their_relaxation_afterwards_kJ_per_mol": {"the rest": -3, "the ligand": 0}}, "ceilings_on_the_rate": {"method": "A rough ceiling, as no path was searched: the equilibrium constant, times the rate at which the two products would rejoin if every collision of hard spheres 5 Å across did so, and at most kT/h. A barrier to rejoining, a change of spin or the need to line up makes the real rate lower, perhaps by powers of ten. It's the forward rate alone, in the high-pressure limit, so a small molecule at a reactor's pressure can be far slower, and a surface far faster. The rates aren't checked against measurements, and an error of 10 kJ/mol changes one 8-fold at 300 °C. The methods share their entropies, whose error can be tenfold too, and isn't in the spread.", "200 °C": {"log10_of_the_rate_per_s": {"ωB97M-V": 10.0, "PBE0-D3(BJ)": 10.5, "r²SCAN-D4": 9.9, "ωB97M(2)": 9.8, "CCSD(T)": 10.6}, "spread_across_methods_in_powers_of_ten": 0.8, "in_ωB97M-V": {"set_by": "the products' parting", "ΔH_kJ_per_mol": 64, "log10_of_the_prefactor_of_exp(−ΔH/RT)_per_s": 17.0}}, "300 °C": {"log10_of_the_rate_per_s": {"ωB97M-V": 11.2, "PBE0-D3(BJ)": 11.6, "r²SCAN-D4": 11.1, "ωB97M(2)": 11.0, "CCSD(T)": 11.6}, "spread_across_methods_in_powers_of_ten": 0.7, "in_ωB97M-V": {"set_by": "the products' parting", "ΔH_kJ_per_mol": 62, "log10_of_the_prefactor_of_exp(−ΔH/RT)_per_s": 16.9}}, "400 °C": {"log10_of_the_rate_per_s": {"ωB97M-V": 12.0, "PBE0-D3(BJ)": 12.3, "r²SCAN-D4": 11.9, "ωB97M(2)": 11.8, "CCSD(T)": 12.4}, "spread_across_methods_in_powers_of_ten": 0.6, "in_ωB97M-V": {"set_by": "the products' parting", "ΔH_kJ_per_mol": 61, "log10_of_the_prefactor_of_exp(−ΔH/RT)_per_s": 16.7}}}, "species": [{"species": "AuMe3(OH2)", "name": "aquatrimethylgold", "formula": "C3H11AuO", "spin": "singlet", "spins_tried": ["singlet", "triplet"], "starts_relaxed": {"by the learned potential": 46, "by DFT, until clearly higher": 4}, "in_PBE0-D3(BJ)": {"bonds_to_the_centre": [{"ligand": "Me", "count": 2, "distances_Å": {"Au–C": 2.097}, "bond_order": 0.49, "relaxed_force_constant_N_per_m": 209, "ligand's_intrinsic_charge_e": -0.47}, {"ligand": "Me", "count": 1, "distances_Å": {"Au–C": 2.007}, "bond_order": 0.8, "relaxed_force_constant_N_per_m": 283, "ligand's_intrinsic_charge_e": -0.14}, {"ligand": "OH2", "count": 1, "distances_Å": {"Au–O": 2.24}, "bond_order": 0.15, "relaxed_force_constant_N_per_m": 81, "ligand's_intrinsic_charge_e": 0.11}], "angles_degrees": {"C–Au–C": [91, 179], "C–Au–O": [88, 91, 179]}, "centre's_charge_e": {"intrinsic": 0.96, "Bader": 0.5}, "dipole_moment_D": 3.14, "highest_filled_level_eV": -6.24, "orbital_gap_eV": 5.15, "zero_point_energy_kJ_per_mol": 350.8, "entropy_at_298_K_J_per_mol_K": 424, "strongest_harmonic_infrared_bands_[cm⁻¹,km/mol]": [[477, 230], [502, 82], [1610, 103], [3007, 117], [3928, 98]], "atoms_Å": "Au 0.000 0.000 0.000; C -0.427 -0.576 -1.971; H -1.494 -0.649 -2.182; H 0.000 0.149 -2.673; H 0.013 -1.557 -2.184; C -1.937 -0.168 0.497; H -2.495 0.547 -0.107; H -2.073 0.037 1.555; H -2.260 -1.179 0.255; C 0.474 0.561 1.959; H -0.067 1.465 2.247; H 1.544 0.774 2.073; H 0.212 -0.226 2.670; O 2.148 0.185 -0.607; H 2.706 -0.090 0.126; H 2.307 -0.423 -1.334"}}, {"species": "AuMe3", "name": "trimethylgold", "formula": "C3H9Au", "spin": "singlet", "spins_tried": ["singlet", "triplet"], "starts_relaxed": {"by the learned potential": 22, "by DFT, until clearly higher": 2}, "in_PBE0-D3(BJ)": {"bonds_to_the_centre": [{"ligand": "Me", "count": 2, "distances_Å": {"Au–C": 2.084}, "bond_order": 0.49, "relaxed_force_constant_N_per_m": 219, "ligand's_intrinsic_charge_e": -0.46}, {"ligand": "Me", "count": 1, "distances_Å": {"Au–C": 2.013}, "bond_order": 0.89, "relaxed_force_constant_N_per_m": 255, "ligand's_intrinsic_charge_e": 0.02}], "angles_degrees": {"C–Au–C": [90, 94, 176]}, "centre's_charge_e": {"intrinsic": 0.9, "Bader": 0.42}, "dipole_moment_D": 0.74, "highest_filled_level_eV": -6.49, "orbital_gap_eV": 3.96, "zero_point_energy_kJ_per_mol": 282.2, "entropy_at_298_K_J_per_mol_K": 374, "strongest_harmonic_infrared_bands_[cm⁻¹,km/mol]": [[505, 136], [3008, 46], [3087, 36], [3092, 36], [3118, 40]], "atoms_Å": "Au 0.000 0.000 0.000; C -0.907 1.196 1.446; H -0.396 1.160 2.411; H -0.978 2.241 1.136; H -1.928 0.822 1.597; C 1.737 0.982 0.265; H 1.510 2.037 0.142; H 2.047 0.755 1.282; H 2.440 0.614 -0.476; C 0.785 -1.257 -1.460; H 1.640 -1.835 -1.098; H 1.098 -0.709 -2.353; H 0.007 -1.970 -1.762"}}, {"species": "H2O", "name": "water", "formula": "H2O", "smiles": "O", "spin": "singlet"}], "run_times": ["search over shapes, conformers and spins, with the learned potential OrbMol-v2, 3 runs (3 to 16 atoms): 13 to 81 s each on 4 vCPUs (AMD EPYC, Intel Xeon).", "PBE0-D3(BJ) relaxations and vibrations, in the DFT code, 2 runs (13 to 16 atoms): 143 to 157 s each on 8 vCPUs (AMD EPYC).", "single points in four functionals, with PBE0's charges and bond orders, in the DFT code, 2 runs (13 to 16 atoms): 111 to 113 s each on 8 vCPUs (AMD EPYC).", "PBE0-D3(BJ) relaxations and vibrations, in the DFT code (3 atoms): 7 s on 4 vCPUs (AMD EPYC).", "single points in four functionals, with PBE0's charges and bond orders, in the DFT code (3 atoms): 13 s on 4 vCPUs (AMD EPYC).", "PBE0 single points without and with spin–orbit coupling, in the DFT code, 3 runs (3 to 16 atoms): 3 to 16 s each on 4 vCPUs (AMD EPYC).", "CCSD(T) in a triple-zeta basis, and MP2 in a quadruple-zeta one, in the DFT code, 2 runs (13 to 16 atoms): 94 to 238 s each on 16 vCPUs (AMD EPYC).", "CCSD(T) in a triple-zeta basis, and MP2 in a quadruple-zeta one, in the DFT code (3 atoms): 3 s on 4 vCPUs (AMD EPYC).", "PBE0-D3(BJ) single points of the two unrelaxed fragments, in the DFT code (13 atoms): 12 s on 4 vCPUs (AMD EPYC)."]}